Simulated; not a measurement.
{"material": "amorphous SiO₂/largely crystalline HfO₂ with an oxide layer of 75% Pa and 25% B", "family": "dipole layers between amorphous silica and largely crystalline hafnia", "design": {"dopant": "B", "codopant": "Pa", "share": 75}, "added_cations_1e14_per_cm2": {"B": 1.81, "Pa": 5.44}, "method": "Learned potentials made this structure. NEP89 quenched the two films, and PET-MAD relaxed them, and then, with every mass set to 25 u, melted the middle of the stack at 5000 K, held it at 3200 K for 4.5 ps, cooled it to 1400 K in 9 ps and then to 100 K, and relaxed it. r²SCAN at 500 eV (PAW, Γ point, dipole correction) then relaxed it for up to 12 steps, towards 0.12 eV/Å. Atoms tagged 0 stayed where the potentials put them, and those tagged 2 moved as one body. The undoped stacks' and crystalline oxides' values were calculated beforehand in the DFT code, with the same PAW files. A threshold shift is the vacuum step of a blank, which is the same stack with a layer of HfO₂, less this stack's.", "check_against_measurements": "This method missed its check: for six elements, differences between mean shifts were 0.32 V off, where 0.25 was allowed and predicting no change gives 0.44. That supports a large change's direction, and not its size. The other quantities are unchecked. No measured shift was compared for B. No measured shift was compared for Pa.", "limits": "There is no silicon channel, gate metal or fixed charge, and the layer was put at the interface by hand. The potentials have no explicit long-range electrostatics. PET-MAD's energies favour large dipoles more than r²SCAN's do, so it probably exaggerates differences between layers. The slab's free faces can set its gap. The melt's height is fixed by an assumed volume for each oxide, which the added thickness mostly repeats.", "note": "This is one small glass. Its step scatters from glass to glass by 0.6 to 1.2 V, depending on the layer, so only the mean of many is a prediction. A state's shares are as the DFT code divides it among the atoms, and another division would give other shares.", "zero_of_the_shifts": "The blank only adds HfO₂ to HfO₂, which should shift nothing, yet its vacuum step lies 0.26 ± 0.05 V from that of the stack with no layer, for an unknown cause. So the zero of these shifts is unsure by about that much, and those from the blank were mostly more negative than the measured ones. This layer's mean shift is negative from the blank and positive from the stack with no layer, so the calculation doesn't show which way it moves a threshold.", "threshold_shift_of_all_cells_V": {"mean": -0.244, "standard_error": 0.064, "cells": 126, "mean_from_the_stack_with_no_layer": 0.022}, "r2SCAN": {"vacuum_step_hafnia_less_silica_eV": -1.111, "slab_gap_eV": 2.878, "highest_filled_state_shares": {"O": 0.94, "Si": 0.0, "Hf": 0.03, "Pa": 0.03, "B": 0.0}, "lowest_empty_state_shares": {"O": 0.1, "Si": 0.0, "Hf": 0.01, "Pa": 0.89, "B": 0.0}, "threshold_shift_V": -0.813, "largest_force_left_eV_per_angstrom": 0.503, "dopants": {"B": {"effective_coordination_number": 2.97, "oxygen_bond_angstrom": 1.373, "share_of_its_oxygens_on_Si": 0.17, "share_of_its_oxygens_on_Hf": 0.33}, "Pa": {"effective_coordination_number": 5.33, "oxygen_bond_angstrom": 2.172, "share_of_its_oxygens_on_Si": 0.15, "share_of_its_oxygens_on_Hf": 0.63}}, "Si_O_Si_bridges": 45, "oxygens_on_one_Si": 6, "O_O_bonds": 0}, "structure_from_the_learned_potentials": {"cell_angstrom": [10.5, 10.5, 29.0], "elements": "O O O O O Si O Si O O O O Si O Si O Si O Si O O O O Si O Si Si Si O Si O O O Si O Si Si O Si Si O O Si O O Si O Si O O O O O O O Si Si O O O O Si O O O O O O Si O O Si O O O O Hf O Hf Hf Hf Hf O O O O O O O Hf O O O O O O Hf O Hf Hf O O O O O O Hf O O O O Hf O Hf O O O Hf O Hf O O O O Hf O O O O O Hf Hf Hf O O Hf Hf O O Hf O Hf Hf Hf O Pa O O Pa O Pa O O O O O O O Pa O O B O O Pa Pa O O O B", "tags": "11101000101010011001111111101001000111111101001000110011101000000100001011211122222121222121112122121111212211212121222222112212221211111211211211111111111111111111111111", "positions_angstrom": [[5.065, 1.215, 10.43], [2.174, 7.86, 9.789], [5.677, 5.554, 11.393], [7.817, 4.798, 7.817], [1.872, 2.216, 12.029], [1.522, 1.25, 6.066], [5.402, 3.393, 7.56], [4.64, 0.647, 6.197], [5.766, 9.355, 9.681], [2.52, 8.545, 5.246], [4.04, 4.613, 9.614], [1.077, 5.396, 6.547], [4.775, 0.111, 9.268], [9.558, 6.74, 7.778], [8.636, 4.002, 6.661], [9.455, 0.923, 8.983], [0.977, 8.127, 10.875], [3.071, 0.876, 5.952], [10.462, 2.067, 8.42], [4.277, 3.358, 11.916], [1.42, 8.619, 12.346], [7.52, 6.598, 9.645], [6.046, 10.11, 12.222], [9.802, 5.361, 11.258], [4.261, 8.494, 18.216], [0.479, 8.467, 13.692], [5.468, 1.129, 12.027], [1.106, 8.886, 5.963], [8.342, 5.628, 11.941], [4.436, 5.568, 5.565], [0.708, 10.421, 5.503], [0.654, 2.779, 9.707], [4.964, 9.688, 5.564], [10.241, 6.297, 6.359], [1.336, 2.779, 5.46], [6.72, 9.288, 10.997], [4.212, 4.833, 11.228], [9.997, 1.283, 11.485], [3.251, 2.475, 12.831], [9.565, 0.116, 10.395], [2.951, 5.511, 11.976], [9.545, 4.941, 9.722], [2.011, 4.146, 6.093], [0.073, 9.352, 10.279], [1.316, 8.785, 7.59], [4.153, 4.334, 8.045], [0.736, 6.9, 14.16], [5.995, 3.208, 6.036], [0.04, 7.7, 5.581], [4.352, 5.691, 7.186], [0.166, 6.727, 11.169], [2.348, 3.436, 19.122], [7.597, 3.036, 5.93], [9.241, 5.176, 5.691], [3.224, 10.115, 9.24], [0.488, 2.58, 11.306], [7.067, 6.336, 11.206], [9.753, 3.099, 7.402], [6.884, 7.858, 11.743], [5.626, 4.54, 5.171], [3.855, 8.33, 7.485], [4.02, 8.399, 5.855], [4.667, 7.1, 5.119], [5.421, 1.825, 5.432], [1.115, 1.322, 7.611], [4.141, 1.126, 12.985], [2.792, 3.655, 7.446], [5.012, 0.698, 7.782], [2.661, 8.774, 8.507], [3.067, 4.83, 5.051], [6.564, 4.958, 15.731], [8.626, 5.834, 8.747], [0.464, 0.715, 18.342], [2.08, 0.95, 16.18], [2.271, 2.2, 23.948], [5.707, 5.755, 20.323], [4.015, 9.823, 19.842], [8.892, 9.446, 16.06], [7.52, 8.597, 23.521], [2.269, 6.011, 22.426], [0.52, 8.598, 23.523], [0.52, 3.347, 23.523], [7.52, 7.124, 22.133], [9.302, 0.525, 20.304], [0.519, 9.849, 21.938], [2.286, 8.478, 19.797], [0.521, 1.876, 22.133], [5.771, 7.452, 23.947], [0.521, 4.599, 21.94], [5.823, 7.156, 18.738], [9.268, 9.891, 23.894], [9.426, 8.515, 19.826], [9.255, 3.273, 20.044], [9.399, 8.713, 13.38], [9.269, 2.2, 23.947], [9.249, 5.776, 20.194], [4.021, 8.597, 23.524], [7.519, 1.875, 22.133], [4.528, 5.125, 16.334], [5.769, 6.011, 22.425], [8.117, 3.074, 14.136], [3.956, 0.527, 18.156], [3.928, 5.778, 14.569], [0.679, 8.756, 17.776], [2.27, 7.451, 23.949], [7.494, 8.26, 18.25], [5.769, 0.762, 22.422], [9.27, 7.45, 23.948], [5.738, 0.562, 20.189], [2.301, 0.441, 20.369], [4.018, 4.597, 21.942], [0.632, 9.78, 19.78], [7.519, 9.848, 21.937], [2.24, 7.371, 18.135], [4.018, 9.847, 21.94], [0.069, 3.559, 17.922], [2.267, 9.892, 23.897], [2.269, 0.762, 22.424], [0.52, 7.125, 22.134], [9.27, 0.762, 22.422], [5.77, 2.201, 23.948], [5.769, 4.643, 23.899], [9.69, 1.714, 16.417], [5.29, 8.971, 14.662], [7.52, 3.347, 23.523], [4.02, 1.875, 22.134], [7.407, 5.782, 18.469], [4.02, 7.124, 22.137], [7.518, 4.598, 21.94], [2.267, 4.642, 23.9], [7.484, 4.338, 19.808], [9.27, 6.011, 22.424], [7.61, 9.628, 19.815], [7.658, 0.563, 18.369], [4.433, 3.169, 16.946], [0.156, 10.299, 16.423], [3.915, 4.506, 19.846], [9.269, 4.64, 23.896], [5.824, 8.549, 20.183], [9.285, 1.845, 18.597], [5.77, 9.893, 23.896], [0.565, 4.562, 19.724], [9.142, 6.951, 18.462], [4.02, 3.346, 23.524], [2.917, 3.178, 14.24], [5.769, 1.705, 18.011], [8.119, 9.994, 10.695], [6.64, 2.143, 12.502], [2.017, 5.257, 14.042], [0.036, 4.06, 11.947], [4.094, 9.559, 16.137], [5.789, 0.373, 16.338], [5.637, 3.292, 19.608], [5.686, 6.92, 16.561], [0.459, 3.917, 15.047], [9.262, 5.737, 16.66], [0.627, 6.177, 18.478], [2.818, 7.925, 16.266], [7.566, 9.186, 14.486], [7.456, 7.073, 14.928], [0.995, 9.52, 14.788], [6.663, 6.341, 15.725], [4.041, 5.848, 18.273], [2.291, 5.676, 20.358], [1.896, 2.855, 16.798], [8.948, 3.914, 15.91], [7.686, 3.123, 17.898], [7.728, 0.754, 14.103], [2.416, 4.871, 16.438], [7.507, 1.997, 13.576]]}, "structure_after_r2SCAN": {"cell_angstrom": [10.5, 10.5, 29.0], "elements": "O O O O O Si O Si O O O O Si O Si O Si O Si O O O O Si O Si Si Si O Si O O O Si O Si Si O Si Si O O Si O O Si O Si O O O O O O O Si Si O O O O Si O O O O O O Si O O Si O O O O Hf O Hf Hf Hf Hf O O O O O O O Hf O O O O O O Hf O Hf Hf O O O O O O Hf O O O O Hf O Hf O O O Hf O Hf O O O O Hf O O O O O Hf Hf Hf O O Hf Hf O O Hf O Hf Hf Hf O Pa O O Pa O Pa O O O O O O O Pa O O B O O Pa Pa O O O B", "tags": "11101000101010011001111111101001000111111101001000110011101000000100001011211122222121222121112122121111212211212121222222112212221211111211211211111111111111111111111111", "positions_angstrom": [[4.953, 1.284, 10.455], [2.192, 7.801, 9.738], [5.732, 5.637, 11.363], [7.817, 4.798, 7.817], [1.942, 2.314, 12.062], [1.522, 1.25, 6.066], [5.402, 3.393, 7.56], [4.64, 0.647, 6.197], [5.758, 9.451, 9.687], [2.52, 8.545, 5.246], [4.092, 4.622, 9.602], [1.077, 5.396, 6.547], [4.728, 0.17, 9.279], [9.558, 6.74, 7.778], [8.636, 4.002, 6.661], [9.48, 0.909, 8.996], [1.04, 8.102, 10.852], [3.071, 0.876, 5.952], [10.462, 2.067, 8.42], [4.333, 3.451, 11.918], [1.666, 8.722, 12.205], [7.548, 6.65, 9.631], [6.039, 10.255, 12.21], [9.848, 5.368, 11.258], [4.643, 9.289, 17.813], [0.726, 8.882, 13.556], [5.455, 1.29, 12.028], [1.106, 8.886, 5.963], [8.398, 5.742, 11.925], [4.436, 5.568, 5.565], [0.708, 10.421, 5.503], [0.691, 2.773, 9.692], [4.964, 9.688, 5.564], [10.241, 6.297, 6.359], [1.336, 2.779, 5.46], [6.707, 9.404, 10.991], [4.275, 4.909, 11.192], [10.14, 1.224, 11.477], [3.276, 2.687, 12.9], [9.617, 0.09, 10.401], [3.009, 5.608, 11.882], [9.59, 5.004, 9.715], [2.011, 4.146, 6.093], [0.034, 9.254, 10.257], [1.316, 8.785, 7.59], [4.153, 4.334, 8.045], [1.023, 7.503, 14.382], [5.995, 3.208, 6.036], [0.04, 7.7, 5.581], [4.352, 5.691, 7.186], [0.314, 6.682, 11.318], [2.658, 4.03, 18.984], [7.597, 3.036, 5.93], [9.241, 5.176, 5.691], [3.196, 10.121, 9.25], [0.553, 2.577, 11.296], [7.111, 6.438, 11.196], [9.753, 3.099, 7.402], [6.901, 7.968, 11.722], [5.626, 4.54, 5.171], [3.855, 8.33, 7.485], [4.02, 8.399, 5.855], [4.667, 7.1, 5.119], [5.421, 1.825, 5.432], [1.115, 1.322, 7.611], [4.206, 1.334, 13.132], [2.792, 3.655, 7.446], [5.012, 0.698, 7.782], [2.661, 8.774, 8.507], [3.067, 4.83, 5.051], [6.71, 5.288, 15.495], [8.626, 5.834, 8.747], [0.829, 1.338, 18.034], [2.396, 1.377, 15.932], [2.564, 2.879, 23.65], [5.918, 6.493, 19.996], [4.287, 10.501, 19.529], [9.176, 9.795, 15.746], [7.813, 9.277, 23.223], [2.562, 6.69, 22.128], [0.813, 9.278, 23.226], [0.813, 4.026, 23.225], [7.814, 7.804, 21.835], [9.621, 1.19, 19.997], [0.812, 10.528, 21.641], [2.576, 9.167, 19.393], [0.814, 2.555, 21.835], [6.064, 8.132, 23.649], [0.814, 5.278, 21.643], [6.117, 7.866, 18.401], [9.561, 10.571, 23.596], [9.668, 9.159, 19.645], [9.594, 3.943, 19.76], [9.662, 8.938, 13.087], [9.562, 2.879, 23.649], [9.604, 6.453, 19.886], [4.314, 9.276, 23.226], [7.812, 2.554, 21.835], [4.687, 5.706, 16.085], [6.062, 6.69, 22.127], [8.163, 3.325, 13.989], [4.177, 1.316, 17.911], [4.051, 6.343, 14.352], [0.676, 9.282, 17.547], [2.563, 8.13, 23.651], [7.794, 8.946, 17.972], [6.062, 1.441, 22.125], [9.563, 8.13, 23.651], [6.008, 1.272, 19.873], [2.572, 1.082, 20.08], [4.311, 5.276, 21.644], [0.886, 10.424, 19.507], [7.812, 10.527, 21.639], [2.472, 8.046, 17.777], [4.311, 10.526, 21.642], [0.484, 4.06, 17.647], [2.56, 10.572, 23.599], [2.562, 1.441, 22.126], [0.813, 7.804, 21.836], [9.563, 1.442, 22.124], [6.063, 2.881, 23.65], [6.062, 5.322, 23.601], [9.901, 2.222, 16.166], [5.862, 9.587, 14.918], [7.813, 4.026, 23.226], [4.313, 2.554, 21.836], [7.722, 6.52, 18.255], [4.312, 7.803, 21.839], [7.811, 5.277, 21.642], [2.56, 5.321, 23.602], [7.853, 5.046, 19.521], [9.563, 6.691, 22.126], [7.9, 10.271, 19.532], [7.948, 1.214, 18.087], [4.552, 3.861, 16.994], [0.325, 10.845, 16.096], [4.228, 5.251, 19.569], [9.562, 5.32, 23.599], [6.088, 9.246, 19.879], [9.616, 2.47, 18.323], [6.063, 10.572, 23.598], [0.847, 5.225, 19.438], [9.511, 7.683, 18.145], [4.313, 4.026, 23.227], [2.963, 3.538, 14.222], [6.101, 2.425, 17.857], [8.128, 10.089, 10.738], [6.656, 2.307, 12.412], [2.107, 5.719, 13.954], [-0.012, 4.013, 11.884], [4.305, 10.48, 15.885], [5.831, 1.475, 16.023], [5.982, 4.022, 19.384], [6.005, 7.314, 16.311], [0.392, 4.649, 14.553], [9.442, 6.163, 16.475], [0.948, 6.783, 18.134], [2.941, 8.904, 16.024], [7.871, 9.419, 14.163], [7.747, 7.292, 14.638], [1.079, 10.238, 14.353], [6.911, 6.664, 15.473], [4.186, 6.599, 17.943], [2.578, 6.345, 20.069], [2.356, 3.23, 16.906], [9.073, 4.439, 15.584], [8.009, 3.783, 17.698], [8.068, 0.965, 13.769], [2.581, 5.262, 16.16], [7.643, 2.212, 13.403]]}, "run_times": ["melt and quench of 2 cells with the learned potential PET-MAD, 64 runs (170 atoms): 2,174 to 5,826 s each on 4 vCPUs (AMD EPYC, Intel Xeon).", "r²SCAN relaxation, 128 runs (170 atoms): 224 to 2,794 s each on 16 vCPUs (AMD EPYC, Intel Xeon).", "HSE06 single point, 4 runs (170 atoms): 547 to 1,471 s each on 16 vCPUs (AMD EPYC, Intel Xeon)."]}